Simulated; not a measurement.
{"formula": "VSb3(PO4)4", "space_group": "Pm", "property": "electric field gradients and quadrupole couplings", "method": {"name": "r²SCAN+U (U = 1 eV on V)", "program": "dft", "known_error": "In our tests on 74 crystals, none a known magnet or with a U, 83 quadrupole couplings lay typically 10% from the measured ones, but small ones can be far off, and in four salts with nearly degenerate d orbitals Fe's Mössbauer splittings were mostly 1.6 to 3 times too large."}, "notes": ["The gradients are for atoms at rest. Vzz is the tensor's principal value of largest size. A coupling is the size of eQVzz/h, for the isotope's tabulated quadrupole moment Q (Stone, IAEA, INDC(NDS)-0833, 2021). A site's number counts its element's sites in the structure's order.", "Spin–orbit coupling is left out, which can move the gradients at and beside Sb. In our tests it moved some heavy elements' by next to nothing, and Bi's in Bi₂Se₃ by over half.", "The gradients are those of the magnetic state, whose order, uneven filling of the orbitals or slight distortion can give a site a gradient or an asymmetry that the structure's symmetry forbids. Where it makes a site's atoms differ, the largest is given. An NQR line leaves out the hyperfine field of that order, which would split it.", "The remaining notes are on the crystal's structure and ground state.", "In our tests on oxides, the gap in r²SCAN with a U missed measured ones by 0.5 eV on average, and was about as often too wide as too narrow.", "r²SCAN+U can choose the wrong magnetic order, or give one to a crystal that really has none."], "caution": "Some of these results are doubtful; see the notes after them.", "structure": {"cell": {"a": 4.961, "b": 6.55, "c": 9.985, "beta": 97.23}, "sites": [["V", "1a", 0.1024, 0, -0.009], ["Sb", "1a", 0.1972, 0, 0.4343], ["Sb", "1b", 0.6884, 0.5, 0.0966], ["Sb", "1b", 0.7885, 0.5, 0.5818], ["P", "1a", 0.711, 0, 0.1677], ["P", "1a", 0.7932, 0, 0.6722], ["P", "1b", 0.1305, 0.5, 0.8889], ["P", "1b", 0.1887, 0.5, 0.3622], ["O", "1a", 0.067, 0, 0.6106], ["O", "1a", 0.4039, 0, 0.1451], ["O", "1a", 0.8074, 0, 0.3192], ["O", "1a", 0.8794, 0, 0.8243], ["O", "1b", 0.1205, 0.5, 0.7338], ["O", "1b", 0.0698, 0.5, 0.2139], ["O", "1b", 0.494, 0.5, 0.3702], ["O", "1b", 0.8269, 0.5, 0.9183], ["O", "2c", 0.0762, 0.3197, 0.4422], ["O", "2c", 0.2699, 0.3046, 0.9494], ["O", "2c", 0.6273, 0.1888, 0.6245], ["O", "2c", 0.841, 0.1775, 0.0939]], "relaxed_in": "r²SCAN+U (U = 1 eV on V)", "starting_structure": "a calculated one from the Materials Project"}, "values": {"sites": {"V": {"Vzz_1e21_V_per_m2": 8.02, "asymmetry": 0.21, "isotope": "51V", "quadrupole_coupling_size_MHz": 10.1, "highest_NQR_line_MHz": 2.15}, "Sb1": {"Vzz_1e21_V_per_m2": -34.9, "asymmetry": 0.22, "Vzz_axis": "at 31° to its shortest bond (to O)", "isotope": "121Sb", "quadrupole_coupling_size_MHz": 458, "highest_NQR_line_MHz": 136}, "Sb2": {"Vzz_1e21_V_per_m2": -32.0, "asymmetry": 0.25, "Vzz_axis": "at 29° to its shortest bond (to O)", "isotope": "121Sb", "quadrupole_coupling_size_MHz": 420, "highest_NQR_line_MHz": 124}, "Sb3": {"Vzz_1e21_V_per_m2": 16.7, "asymmetry": 0.39, "Vzz_axis": "at 85° to its shortest bond (to O)", "isotope": "121Sb", "quadrupole_coupling_size_MHz": 219, "highest_NQR_line_MHz": 63.8}, "P1": {"Vzz_1e21_V_per_m2": 1.88, "asymmetry": 0.98}, "P2": {"Vzz_1e21_V_per_m2": 2.78, "asymmetry": 0.38}, "P3": {"Vzz_1e21_V_per_m2": 2.64, "asymmetry": 0.68}, "P4": {"Vzz_1e21_V_per_m2": -2.79, "asymmetry": 0.83}, "O1": {"Vzz_1e21_V_per_m2": 12.5, "asymmetry": 0.42, "isotope": "17O", "quadrupole_coupling_size_MHz": 7.74, "highest_NQR_line_MHz": 2.25}, "O2": {"Vzz_1e21_V_per_m2": 9.14, "asymmetry": 0.24, "isotope": "17O", "quadrupole_coupling_size_MHz": 5.66, "highest_NQR_line_MHz": 1.68}, "O3": {"Vzz_1e21_V_per_m2": 10.8, "asymmetry": 0.41, "isotope": "17O", "quadrupole_coupling_size_MHz": 6.72, "highest_NQR_line_MHz": 1.95}, "O4": {"Vzz_1e21_V_per_m2": 9.92, "asymmetry": 0.47, "isotope": "17O", "quadrupole_coupling_size_MHz": 6.14, "highest_NQR_line_MHz": 1.77}, "O5": {"Vzz_1e21_V_per_m2": 10.2, "asymmetry": 0.45, "isotope": "17O", "quadrupole_coupling_size_MHz": 6.3, "highest_NQR_line_MHz": 1.82}, "O6": {"Vzz_1e21_V_per_m2": 11.0, "asymmetry": 0.32, "isotope": "17O", "quadrupole_coupling_size_MHz": 6.78, "highest_NQR_line_MHz": 1.99}, "O7": {"Vzz_1e21_V_per_m2": 7.91, "asymmetry": 0.11, "isotope": "17O", "quadrupole_coupling_size_MHz": 4.9, "highest_NQR_line_MHz": 1.47}, "O8": {"Vzz_1e21_V_per_m2": 11.2, "asymmetry": 0.72, "isotope": "17O", "quadrupole_coupling_size_MHz": 6.95, "highest_NQR_line_MHz": 1.93}, "O9": {"Vzz_1e21_V_per_m2": -8.97, "asymmetry": 0.77, "isotope": "17O", "quadrupole_coupling_size_MHz": 5.55, "highest_NQR_line_MHz": 1.53}, "O10": {"Vzz_1e21_V_per_m2": 9.73, "asymmetry": 0.54, "isotope": "17O", "quadrupole_coupling_size_MHz": 6.02, "highest_NQR_line_MHz": 1.72}, "O11": {"Vzz_1e21_V_per_m2": 8.39, "asymmetry": 0.42, "isotope": "17O", "quadrupole_coupling_size_MHz": 5.2, "highest_NQR_line_MHz": 1.51}, "O12": {"Vzz_1e21_V_per_m2": -8.82, "asymmetry": 0.62, "isotope": "17O", "quadrupole_coupling_size_MHz": 5.46, "highest_NQR_line_MHz": 1.54}}}, "ground_state": {"method": "r²SCAN+U", "program": "dft", "energy_above_hull_meV_per_atom": 88, "magnetic_order": "ferromagnetic", "kind_of_order_is_decided_in_this_method": false}, "notes_on_the_results": {"notes": ["By Löwdin's projections, Sb1's p orbital along the axis of Vzz holds 0.73 electrons, and the two across it 0.47 each on average; Sb2's p orbital along the axis of Vzz holds 0.68 electrons, and the two across it 0.48 each on average; Sb3's p orbital along the axis of Vzz holds 0.42 electrons, and the two across it 0.52 each on average. These counts move charge from anions to cations, so they compare only between sites with like neighbours, and to about 0.03 electron. In our tests such counts followed large changes of a gradient, but not always those of about 10%.", "Where the asymmetry is near 1, Vzz's sign and axis say little.", "The remaining notes are on the crystal's structure and ground state.", "The crystal's relaxation moved far from the starting structure.", "The magnetic order is undecided, since the lowest states are too close to rank with confidence.", "The electrons with a U may settle in several states, and this is the lowest that a search found in this cell."]}, "run_times": {"this_property": ["r²SCAN+U single point with electric field gradients (24 atoms, 140 k-points, spin-polarised): 56 s on 16 vCPUs (AMD EPYC).", "r²SCAN+U single point (24 atoms, 140 k-points, spin-polarised): 63 s on 16 vCPUs (AMD EPYC).", "Together these used 32 vCPU-minutes."]}}